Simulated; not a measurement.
{"formula": "Ba2YbInSe5", "space_group": "Cmc2_1", "property": "surface energy and work function", "of": {"face": "(0 2 1)", "terminations": ["half a plane of Se, with Se at 0.69 Å beneath it as cut", "half a plane of Se, with Se at 0.20 Å beneath it as cut"]}, "method": {"name": "r²SCAN+rVV10 on a slab", "program": "dft"}, "notes": ["The cut leaves half of one plane on each side, and a face that ends in a whole plane can have very different values.", "The cut breaks 10.1 Ba–Se (3.30 to 3.80 Å), 2.9 In–Se (2.69 Å) and 2.9 Yb–Se (3.00 Å) bonds per nm², for the two new faces together.", "The slab's two sides differ, so its energy and stress are their means, and any pair of numbers is in the order of the terminations.", "The slab is bare and stoichiometric. A learned potential (PET-OMat) chose its cut and starting positions, from which r²SCAN+rVV10 relaxed it, with its middle held.", "The values leave out spin–orbit coupling.", "The remaining notes are on the crystal's structure and ground state.", "r²SCAN binds trivalent Yb too weakly, by about 0.6 eV for each Yb atom beyond its usual error, and divalent YbCl₂ by 0.4, in our tests against measurement. It also puts Yb's filled 4f levels too high, which narrows the gap of a compound of divalent Yb or closes it.", "r²SCAN+rVV10 can give a metal moments that are too large, or that the real one lacks, and can choose the wrong order."], "caution": "Some of these results are doubtful; see the notes after them.", "structure": {"cell": {"a": 4.28, "b": 18.653, "c": 13.274}, "sites": [["Ba", "4a", 0, 0.1189, 0], ["Ba", "4a", 0, 0.1323, 0.3679], ["Yb", "4a", 0, 0.2095, 0.6649], ["In", "4a", 0, 0.4473, 0.2442], ["Se", "4a", 0, 0.0506, 0.6306], ["Se", "4a", 0, 0.2935, 0.0262], ["Se", "4a", 0, 0.3113, 0.3117], ["Se", "4a", 0, 0.3569, 0.6812], ["Se", "4a", 0, 0.4959, 0.9167]], "relaxed_in": "r²SCAN+rVV10", "starting_structure": "a calculated one from the Materials Project", "slab": {"atoms": 72, "thickness_A": 15.3, "surface_cell": {"a": 8.56, "b": 16.36, "gamma": 82.5}}}, "values": {"mean_surface_energy_J_per_m2": null, "work_function_eV": null}, "ground_state": {"method": "r²SCAN+rVV10", "program": "dft", "energy_above_hull_meV_per_atom": 0, "magnetic_order": "antiferromagnetic"}, "notes_on_the_results": {"notes": ["More than 3.5 Å below the face, neighbouring atoms move 0.5 Å against each other as the slab relaxes, so it may no longer be a piece of this crystal. So its figures are unreliable, and none is given as a value.", "The remaining notes are on the crystal's structure and ground state.", "With an open 4f shell on Yb, the crystal may really have a gap: in our tests r²SCAN left none in NaYbS₂, to which HSE06 gave 2.2 eV.", "Spin–orbit coupling takes the ground state's density of states at the Fermi level from 0.17 to 0.52 per eV per atom. So large a change may come from a sharp peak, and is then unreliable."], "on_the_method": {"known_error": "None applies, since it gives no value."}}, "run_times": {"this_property": ["The learned potential PET-OMat, first guess at the structure, which DFT may not use (36 atoms): 10 s on 4 vCPUs (AMD EPYC).", "The learned potential PET-OMat, screening and relaxations of candidate slabs, 3 runs (at most 96 atoms): from 1.7 min (1 face) to 4.9 min (7 faces) on 16 vCPUs (AMD EPYC), summing to 8.9 min.", "r²SCAN+rVV10 relaxation in a fixed cell, 3 runs (spin-polarised, cell with vacuum, 6 steps): from 6.3 min to 12 min (both of those: 72 atoms, 15 k-points) on 16 vCPUs (Intel Xeon), summing to 25 min.", "r²SCAN+rVV10 single point, 6 runs (spin-polarised): from 6.5 min (36 atoms, 245 k-points) to 21 min (72 atoms, 28 k-points, cell with vacuum) on 16 vCPUs (Intel Xeon), summing to 74 min.", "Together these used 29 vCPU-hours.", "These runs were for 3 cuts of its faces together."]}}